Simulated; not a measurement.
{"what": "The passage of one N₂ molecule from the gas through monolayer 1H-MoS₂ with a hole of one ring (three Mo and three S columns).", "series": ["Gases through monolayer 1H-MoS₂ with a hole of one ring (three Mo and three S columns) (the gas changes)", "N₂ through openings in monolayer 1H-MoS₂ (the opening changes)", "N₂ through sheets with a hole of one ring (three metal and three chalcogen columns) (the sheet changes)"], "method": "Plane-wave PAW DFT in VASP 6.6.1, with Gaussian smearing of 0.01 eV, and a correction of the energy for the cell's dipole. Structures, and every value that names no other method, are from r²SCAN+rVV10 on Γ alone, at its own lattice constant. Structures, paths and vibrations are on quicker settings (450 eV, coarser grids and softer datasets), and the values under energies are single points at 500 eV. At each minimum and top the next lower total moment was tried too. So was the next higher, if the free guest and the empty sheet have that much, if moments were opposed, or if the gap for turning a spin was under 1.2 eV. Where a low-lying state had two or more unpaired electrons on separate atoms, one start with those opposed was tried as well. The values of HSE06+D3(BJ), rev-vdW-DF2, RPBE+D3(0) are single points at those structures, from r²SCAN+rVV10's lowest spin state and any of another total within 0.4 eV, and not their own minima or saddles. D3 is added by the library dftd3, with no three-body term. Each value under energies includes the change that r²SCAN+rVV10 gave on a shifted 2×2 k-mesh. The periodic cell is neutral, with one guest, and the sheet free-standing, with no substrate or field. Spin is collinear, with no spin–orbit coupling. Energies are static, with no zero-point or thermal terms, except where they say so.", "search": "The learned potential PET-MAD-S 1.6 proposed the structures. It relaxed the gas from 36 random places and turns within the sheet, each at a fixed height and within 3.9 Å of the defect's middle, and from ten above it. From 4 of the lowest of those in which the gas and the sheet stayed whole, it pulled the gas out to both sides, which gave 4 whole ways through. r²SCAN+rVV10 followed the lowest 2 unlike ones from end to end, by our own optimiser: each image was relaxed across the path, with a spring to its proposed place, and the saddles of any highest humps were then converged with no spring. A saddle's order was tested only in the gas's own vibrations. Minima were relaxed in r²SCAN+rVV10 with every atom free and the cell fixed. No way was tried on which the gas comes out in pieces or changes atoms with the sheet, and reactions weren't searched for, so a lower route or minimum may exist.", "lab_check": "This kind missed four of its five marks against measurements, in r²SCAN+rVV10, one of them only for want of two rates. The barriers out of bilayer silica's cage for Ar, Kr and Xe are 1% under, 11% over and 22% over those that we infer from release temperatures on Ru (Zhong et al., Adv. Funct. Mater. 29, 1806583), so their rise from Ar to Xe is 57% too steep. Ten wells on graphene are 19% deeper in all than values scaled from graphite's, and neon's twice as deep. Three wells' heights are within 4%. Of twelve measured limits on rates through perfect sheets, ten are met, and for two we have no rate. We found no measured barrier for a known vacancy, boundary or hole, so those are unchecked.", "known_errors": "The search can miss a lower path or minimum. Eight random cases were searched again, harder and from another seed: seven gave the same within 2 meV, and one a top 16% higher. In cells 1.8 times as large, three cases on graphene and h-BN had tops and wells within 7%. The other functionals are at the main one's lattice constant, so part of their spread is strain. In graphene and h-BN, RPBE gains about 0.8 eV for each Å by which the sheet's bonds lengthen in all, which can be most of a low barrier, and rev-vdW-DF2 a third of that. On the chalcogenides that turns the relaxations' noise into up to 0.01 eV, or all of helium's well. ", "definitions": "Energies count from the free, relaxed gas and the empty sheet, unless they say otherwise. The path runs from above the sheet to below it. A height is that of the gas's centre of mass over the sheet's middle plane, as that lies about the opening. A well is a minimum in which the gas is whole, and none of its atoms lies within 1.2 times their covalent radii's sum of one of the sheet's. A minimum that fails that test counts as bonded, but for a noble gas's. The energy that is simply called the well's is that of the lowest before the path's first hump, or where the faces are alike, of any deeper one after its last, whose mirror image would come first. One within the opening is any between the first and last humps, and can lie outside the sheet. The contacts are the shortest, and the tightest for the atoms' covalent radii, and needn't be whole shells. An element's widening is the mean move, away from the gas and within the sheet's plane, of its atom that is nearest to the gas and any up to 0.3 Å further. A tilt is the angle of the molecule's axis from the upward normal.", "doubts": ["Some of these results are doubtful; see the notes after them."], "empty_sheet": {"cell": "Mo24S48", "lattice_constant_A": 3.176, "faces_are_alike": true, "widest_straight_channel_radius_to_the_nuclei_A": 3.45, "cell_moment_muB": 0, "largest_opposed_moments_in_the_atoms'_spheres_muB": {"HSE06+D3(BJ)": [0.58, -0.56]}, "gap_between_the_cells_levels_at_Γ_eV": {"HSE06+D3(BJ)": 0.88}, "about": "This is the lowest form that was found from starts near the plain cut. One whose atoms have hopped to other sites could be lower.", "largest_move_as_the_opening_relaxed_A": 0.22}, "free_gas": {"bonds_A": ["N–N 1.098"], "moment_muB": 0}, "outcome": "In r²SCAN+rVV10 the path's images show no hump of over 0.02 eV, so no saddle was climbed. The gas bonds to the opening on its way, so it may stay there, and block it or react further, instead of passing. The search met a minimum in which the gas has bonded to the sheet, 0.94 eV under the free gas in r²SCAN+rVV10, which includes any change in the sheet's own form.", "energies": {"bonded_minimum_over_the_free_gas_eV": {"r²SCAN+rVV10": -0.94, "HSE06+D3(BJ)": -1.08, "rev-vdW-DF2": -0.79, "RPBE+D3(0)": -0.62}}, "bonded_minimum": {"height_A": -0.53, "from_the_axis_A": 1.03, "tilt_degrees": 86, "own_bonds_A": ["N–N 1.112"], "closest_contacts_A": ["N to Mo 2.13"], "bader_charge_e": -0.21, "largest_move_of_a_sheet_atom_A": 0.13, "cell_moment_muB": 0, "largest_opposed_moments_in_the_atoms'_spheres_muB": {"r²SCAN+rVV10": [0.66, -0.66], "HSE06+D3(BJ)": [0.81, -0.81], "rev-vdW-DF2": [0.33, -0.33], "RPBE+D3(0)": [0.43, -0.43]}, "gap_between_the_cells_levels_at_Γ_eV": {"r²SCAN+rVV10": 0.4, "HSE06+D3(BJ)": 0.93}}, "path": {"about": "In r²SCAN+rVV10 on the quicker settings and the coarser mesh, with the smearing's entropy. Here energies count from the first image, in which the gas is already near the sheet. The images include the saddles that were climbed. The others are only roughly relaxed, on springs, and can lie a few per cent over those. Of two humps that mirror each other only one was climbed. ", "images_height_A": [4.89, 4.36, 3.83, 3.32, 2.85, 2.36, 1.88, 1.44, 0.98, 0.49, -0.04, -0.56, -1.04, -1.49, -1.95, -2.47, -2.89, -3.33, -3.84, -4.36, -4.89], "images_eV": [0.0, -0.03, -0.06, -0.09, -0.23, -0.59, -0.75, -0.83, -0.88, -0.89, -0.87, -0.89, -0.87, -0.82, -0.73, -0.45, -0.13, -0.06, -0.05, -0.02, 0.01], "images_tilt_degrees": [3, 6, 8, 11, 19, 29, 43, 57, 72, 85, 90, 84, 70, 56, 41, 32, 27, 9, 10, 9, 6]}, "structures": {"about": "Cartesian positions in Å, from r²SCAN+rVV10, of the guest and then of 24 of the sheet's atoms about its way.", "cell": [[14.29, 8.25, 0.0], [-14.29, 8.25, 0.0], [0.0, 0.0, 17.0]], "empty": ["Mo 3.16 1.83 0.00", "S 4.70 0.93 1.55", "S 4.70 0.93 -1.55", "S -3.15 3.60 1.56", "S -3.15 3.60 -1.55", "Mo -1.55 4.48 0.00", "S 0.00 3.46 1.52", "S 0.00 3.45 -1.51", "Mo 1.55 4.48 0.00", "S 3.15 3.60 1.56", "S 3.15 3.61 -1.56", "Mo -3.10 -3.59 0.00", "S -1.55 -4.53 1.56", "S -1.55 -4.53 -1.56", "Mo 0.00 -3.66 0.00", "Mo 3.10 -3.58 0.00", "S 2.99 -1.72 1.51", "S 3.00 -1.72 -1.52", "Mo -4.66 -0.90 0.00", "S -2.99 -1.72 1.51", "S -2.99 -1.72 -1.51", "S -4.70 0.93 1.55", "S -4.70 0.93 -1.55", "Mo -3.16 1.83 0.00"], "bonded_minimum": ["N -0.41 0.25 -0.57", "N -1.38 0.80 -0.50", "Mo 3.18 1.80 -0.01", "S 4.70 0.92 1.55", "S 4.71 0.92 -1.57", "S -3.15 3.62 1.57", "S -3.15 3.60 -1.54", "Mo -1.56 4.49 0.00", "S 0.03 3.49 1.50", "S 0.03 3.57 -1.55", "Mo 1.54 4.53 -0.01", "S 3.15 3.59 1.54", "S 3.15 3.61 -1.55", "Mo -3.15 -3.60 -0.01", "S -1.54 -4.52 1.54", "S -1.55 -4.53 -1.55", "Mo 0.03 -3.66 -0.01", "Mo 3.12 -3.59 -0.01", "S 2.99 -1.73 1.49", "S 3.02 -1.74 -1.53", "Mo -4.67 -0.90 0.00", "S -3.01 -1.77 1.50", "S -3.08 -1.81 -1.55", "S -4.71 0.92 1.57", "S -4.69 0.93 -1.54", "Mo -3.16 1.82 0.04"]}, "notes_on_the_results": {"doubts": ["1 of the proposed minima didn't relax in DFT, and could be lower."]}, "run_times": ["r²SCAN+rVV10 relaxations of the perfect sheet's unit in VASP, at eight lattice constants (3 atoms): 1,317 s on 8 vCPUs (AMD EPYC).", "starting structures, relaxed by the learned potential PET-MAD-S 1.6, 2 runs (72 atoms): 32 to 167 s each on 4 vCPUs (AMD EPYC, Intel Xeon).", "r²SCAN+rVV10 relaxation in VASP, with any trials of other spin states, 7 runs (72 to 74 atoms): 2,685 to 22,559 s each on 32 vCPUs (AMD EPYC, Intel Xeon).", "r²SCAN+rVV10 relaxation in VASP, with any trials of other spin states (2 atoms): 235 s on 8 vCPUs (AMD EPYC).", "a search for resting places and paths, by the learned potential PET-MAD-S 1.6 (74 atoms): 1,790 s on 8 vCPUs (AMD EPYC).", "r²SCAN+rVV10 relaxation of one image across its path, in VASP, 42 runs (74 atoms): 1,820 to 11,103 s each on 16 vCPUs (AMD EPYC, Intel Xeon).", "single points in VASP, with any trials of other spin states, by r²SCAN+rVV10, rev-vdW-DF2, RPBE+D3(0), 2 runs (72 to 74 atoms): 19,402 to 24,459 s each on 16 vCPUs (AMD EPYC).", "single points in VASP, with any trials of other spin states, by r²SCAN+rVV10, HSE06+D3(BJ), 2 runs (72 to 74 atoms): 17,677 to 21,068 s each on 32 vCPUs (AMD EPYC).", "the guest's vibrations by finite differences, in r²SCAN+rVV10, in VASP (2 atoms): 489 s on 8 vCPUs (AMD EPYC).", "single points in VASP, with any trials of other spin states, by r²SCAN+rVV10, rev-vdW-DF2, RPBE+D3(0) (2 atoms): 321 s on 8 vCPUs (AMD EPYC).", "single points in VASP, with any trials of other spin states, by r²SCAN+rVV10, HSE06+D3(BJ) (2 atoms): 282 s on 8 vCPUs (AMD EPYC).", "single points in VASP, with any trials of other spin states, by r²SCAN+rVV10 (2 atoms): 56 s on 8 vCPUs (AMD EPYC)."]}